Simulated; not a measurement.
{"formula": "BaPdPtAl", "space_group": "R3m", "property": "relaxed structure and formation energy", "method": {"name": "r²SCAN", "program": "our DFT code", "known_error": "On alloys and other crystals with few anions or none in our tests, it missed measured formation enthalpies by 0.05 eV per atom and volumes by 1.5% on average. Its competing phases and elements may have used any of our builds. Put on one zero, their energies agreed within 0.13 meV per atom in nine of ten, but about one magnetic run in fifty ended in another state."}, "notes": ["A learned potential took the relaxation's first steps, and DFT finished it. No distortion of lower symmetry was looked for, except any that an order of spins or orbitals brings, so the crystal may be unstable against one.", "The values with spin–orbit coupling rest on a further run, with no atom moved. All the others leave it out. In our tests on six compounds, our DFT code and VASP differed by 0.01 eV per atom on average in the coupling's effect on the formation energy.", "The hull is built from a list of measured and predicted phases of these elements, in the same method. Most of those were relaxed by a learned potential and then loosely by DFT, which in a few left the potential's cell as it was.", "In our tests the cohesive energies of 22 transition metals missed by 0.4 eV per atom on average, and a compound carries its elements' errors in proportion.", "The states at the Fermi level are averaged over about 0.1 eV.", "The formation energy is relative to bcc Ba, fcc Pd (ferromagnetic in r²SCAN, unlike the real metal; the moments lower that metal by about 10 meV per Pd atom), fcc Pt and fcc Al.", "Our list of phases has no other structure of this formula, so none was compared."], "structure": {"cell": {"a": 4.36, "c": 17.188}, "sites": [["Ba", "3a", 0, 0, 0], ["Pd", "3a", 0, 0, 0.1989], ["Pt", "3a", 0, 0, 0.8001], ["Al", "3a", 0, 0, 0.4943]], "relaxed_in": "r²SCAN", "before_relaxation": {"source": "a calculated one from the Alexandria database", "space_group": "R3m", "cell": {"a": 4.385, "c": 17.321}, "sites": [["Ba", "3a", 0, 0, 0], ["Pd", "3a", 0, 0, 0.1997], ["Pt", "3a", 0, 0, 0.7991], ["Al", "3a", 0, 0, 0.4941]]}}, "values": {"formation_energy_eV_per_atom": -0.874, "energy_above_hull_meV_per_atom": 36, "cohesive_energy_eV_per_atom": 4.73, "band_gap_eV": 0.0, "states_at_fermi_level_per_eV_per_atom": 0.39, "unenhanced_sommerfeld_coefficient_mJ_per_K2_per_mol_of_atoms": 0.91, "density_g_per_cm3": 8.2, "volume_Å3_per_atom": 23.58, "magnetic_order": "none", "formation_energy_with_spin_orbit_eV_per_atom": -0.853, "band_gap_with_spin_orbit_eV": 0.0, "states_at_fermi_level_with_spin_orbit_per_eV_per_atom": 0.41, "dimensions_of_bonding": 3, "is_polar": true, "nearest_neighbours_Å": {"Pt–Al": 2.56, "Pd–Al": 2.6, "Ba–Pt": 3.41}, "neighbours": {"Ba": "4 Pt (3 at 3.41 and 1 at 3.44 Å), 4 Pd at 3.42 Å and 6 Al (3 at 3.74 and 3 at 3.89 Å)", "Pd": "3 Al at 2.60 Å, 3 Pt at 2.76 Å and 4 Ba at 3.42 Å", "Pt": "3 Al at 2.56 Å, 3 Pd at 2.76 Å and 4 Ba (3 at 3.41 and 1 at 3.44 Å)", "Al": "3 Pt at 2.56 Å, 3 Pd at 2.60 Å and 6 Ba (3 at 3.74 and 3 at 3.89 Å)"}, "lowest_mixture_of_other_formulas": [{"formula": "PdAl", "space_group": "P2_13", "share_of_atoms": 0.5, "formation_energy_eV_per_atom": -0.926, "structure_is_from": "the Materials Project"}, {"formula": "BaPt", "space_group": "P6_3/mmc", "share_of_atoms": 0.5, "formation_energy_eV_per_atom": -0.893, "structure_is_from": "the Materials Project"}], "energy_above_that_mixture_meV_per_atom": 36}, "notes_on_the_results": {"notes": ["No lower state came from starting with parallel spins."]}, "run_times": {"relaxation_and_ground_state": ["The learned potential PET-MAD, first guess at the structure, which DFT may not use (4 atoms): 10 s on 4 vCPUs (AMD EPYC).", "Our DFT code, r²SCAN single point, 4 runs (4 atoms): from 6 s (320 k-points, light settings) to 10 s (320 k-points, spin-polarised, light settings) on 4 vCPUs (AMD EPYC), summing to 32 s.", "Our DFT code, r²SCAN relaxation (4 atoms, 500 k-points, 5 steps): 15 s on 4 vCPUs (AMD EPYC).", "Our DFT code, r²SCAN relaxation (4 atoms, 2,560 k-points, 6 steps): 18 s on 16 vCPUs (AMD EPYC).", "Our DFT code, r²SCAN single point with band energies (4 atoms, 500 k-points, bands at 264 k-points): 14 s on 4 vCPUs (AMD EPYC).", "Our DFT code, r²SCAN single point with density of states (4 atoms, 1,568 k-points): 20 s on 4 vCPUs (AMD EPYC).", "Our DFT code, r²SCAN+SOC single point with density of states (4 atoms, 1,568 k-points): 20 s on 16 vCPUs (AMD EPYC).", "Together these used 16 vCPU-minutes."]}}